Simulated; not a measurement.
{"formula": "BeO", "space_group": "P6_3mc", "property": "point defect", "of": {"defect": "interstitial O"}, "method": {"name": "HSE06 supercell at one k-point, with the atoms relaxed from where r²SCAN left them after a search in PBEsol, and corrected for its size, with r²SCAN's changes of energy in a larger supercell of 224 atoms", "program": "VASP 6.6.1, with our DFT code for the band gap and the permittivities, and pydefect 0.10.1 for the correction", "known_error": "This sort of defect wasn't checked systematically, but donors' levels deeper than 0.1 eV were 0.3 eV from measured ones on average, and anion vacancies' 0.5 eV; those tests had no larger supercell and no relaxation in the hybrid."}, "notes": ["Charges from +2 to −2 were calculated, in a supercell of 104 atoms whose images lie 9.7 Å apart. There, at one mean-value k-point, away from Γ, VASP relaxed 16 defect structures with PBEsol, and then, with r²SCAN, the best at each charge that the defect held. A relaxation stops, often at its first step in the second functional, once it is predicted to gain under 4 meV more in the first or 8 meV in the second, and that gain is counted. One that runs out of steps may have up to 50 meV left. The size correction (after Kumagai and Oba) uses a static permittivity of 6.7 to 7.5 by axis.", "Each charge's spin was chosen in PBEsol, at a k-point that splits degenerate levels, so a higher one may be the true one. Only the nearest neighbours are listed, so longer bonds may be left out.", "The remaining notes are on the crystal's structure and ground state.", "The gap in r²SCAN is typically 20 to 30% too narrow, by our tests."], "caution": "Some of these results are doubtful; see the notes after them.", "structure": {"cell": {"a": 2.691, "c": 4.37}, "sites": [["Be", "2b", "1/3", "2/3", 0], ["O", "2b", "1/3", "2/3", 0.3777]], "relaxed_in": "r²SCAN", "starting_structure": "a measured one from the Crystallography Open Database"}, "values": {"host_band_gap_eV": 9.57, "stable_charges": [1, 0, -2], "transition_levels": [{"charges": "+1/0", "above_valence_band_eV": 1.09, "below_conduction_band_eV": 8.49}, {"charges": "0/-2", "above_valence_band_eV": 5.69, "below_conduction_band_eV": 3.88}]}, "ground_state": {"method": "r²SCAN", "program": "our DFT code", "energy_above_hull_meV_per_atom": 0, "magnetic_order": "none"}, "notes_on_the_results": {"notes": ["VASP then relaxed the perfect cell and five of the defect's structures in HSE06, on the same lattice. The perfect cell's atoms hardly moved. The valence-band top is the perfect cell's highest level, moved by r²SCAN's step from its k-point to the true top, and the gap of 9.6 eV is HSE06's by our DFT code.", "With r²SCAN, VASP also relaxed the states that are stable or nearly so in a larger supercell, of 224 atoms whose images lie 12.5 Å apart, and corrected them likewise. That changed their energies by −0.21 eV at +2, −0.08 eV at +1, −0.07 eV at 0, −0.11 eV at −1 and −0.12 eV at −2. HSE06 wasn't run in that cell, and its energies at those charges are given the same changes.", "As the Fermi level rises through the gap, the defect's charge goes from +1 to 0, then −2. (+1/0) lies 1.09 eV above the valence-band top and 8.49 eV below the conduction-band bottom. (0/−2) lies 5.69 eV above the valence-band top and 3.88 eV below the conduction-band bottom. It takes more than one electron at once (negative U), and there the charge −1 lies 0.21 eV higher.", "Counting from the valence-band top, the study from r²SCAN's energies, in the same gap, has (+1/0) at 1.34 eV; (0/−2) at 5.68 eV.", "At a charge of −2, it has 6 Be at 1.61 to 1.92 Å. At a charge of 0, it has 1 O at 1.37 Å and 2 Be at 1.54 to 1.57 Å. At a charge of +1, with one unpaired electron and 76% of the atoms' spin on two O, it has 1 O at 1.29 Å.", "The defect's own relaxation in HSE06 gained 0.37 eV at +2, 0.04 eV at +1, 0.01 eV at 0, 0.01 eV at −1 and 0.01 eV at −2.", "The following capture's numbers are only for information, and aren't settled, since one of its two states isn't counted as stable. At a charge of −2 the defect can capture a hole from the valence-band top, which frees 5.49 eV. The atoms then move, by 7.6 amu^½ Å in mass-weighted distance, and give 3.30 eV to phonons, so the emission peaks at 2.18 eV. Of that relaxation, 0.41 eV is the correction for the cell's size, mostly for the ions' polarisation beyond it. The motion and its forces are only those within the cell. By the forces that set off that motion, the phonons' mean energy is 66 meV, and so the Huang–Rhys factor is 50. That makes the band 1.10 eV wide at half its height in the cold, and 1.19 eV at 300 K. The two states' parabolas cross 0.36 eV up, which is the classical barrier to capture without light. Any error in HSE06's gap passes into these energies. This capture is at the level (−1/−2), 5.49 eV above the valence-band top and 4.09 eV below the conduction-band bottom. That isn't among the levels above, since the state at a charge of −1 misses being stable by 0.21 eV where it comes nearest. In that state, with one unpaired electron and 88% of the atoms' spin on two O, it has 3 Be at 1.50 to 1.66 Å and 1 O at 1.82 Å, and one O atom has moved 0.8 Å away from it.", "HSE06 often makes so wide a gap too narrow, by a few tenths of an eV or, in the widest, by over 2 eV, so levels may lie further from one edge or both than is given, and one just inside the true gap may be missed."]}, "run_times": {"this_property": ["Our DFT code, r²SCAN single point (4 atoms, 486 k-points): 7 s on 4 vCPUs (Intel Xeon Platinum 8259CL).", "Our DFT code, HSE06 single point (4 atoms, 245 k-points): 2 s on 16 vCPUs (AMD EPYC).", "Our DFT code, r²SCAN single point with band energies (4 atoms, 847 k-points, bands at 4 k-points): 4 s on 4 vCPUs (AMD EPYC).", "Our DFT code, r²SCAN DFPT Γ-point phonons, permittivity and Born charges with their ground state (4 atoms, 486 k-points, 486-point k-mesh for the density and further k-points of its own for the field's response): 9 s on 4 vCPUs (AMD EPYC).", "pydefect, finite-size charge corrections, 25 runs: 2 to 3 s each on 4 vCPUs (AMD EPYC), summing to 63 s.", "Its runs, timed or not, include those on the perfect crystal, and the semilocal search for the defect's structures."]}}